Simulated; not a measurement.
{"formula": "Rb4CdNp3O12", "space_group": "Im-3m", "property": "refractive index and optical absorption", "method": {"name": "r²SCAN by independent particles, moved to HSE06's gap, without excitons, local fields, phonons or spin–orbit coupling", "program": "dft", "known_error": "We have no test on magnets, and in our tests on 54 other crystals with direct gaps over 1.2 eV, it missed the refractive index measured below the gap by 3% on average."}, "notes": ["Spin–orbit coupling, which is left out, splits a partly filled f shell, and may change the gap and this spectrum markedly.", "The onsets share the error of HSE06's gap. We have no test on such magnets, and in our tests on four magnetic dioxides of actinides HSE06 missed the measured gap by 0.3 eV on average.", "The remaining notes are on the crystal's structure and ground state.", "A partly filled 5f shell has several states in r²SCAN, and a calculation can end in one that is up to 0.1 eV per atom above the lowest, with another gap and another ranking of the magnetic orders.", "The ground state's moments on neptunium are the spins alone, without the orbital moments that spin–orbit coupling brings. The real moments on neptunium, and their order, may be quite different, or they may vanish.", "r²SCAN puts the filled 5f levels of neptunium too high and the empty ones too low, so the real gap may be much wider than r²SCAN's, as it was by 1.5 to 2 eV in our tests of three dioxides.", "With spin–orbit coupling a gap in r²SCAN is usually too narrow, so it needn't be nearer the real one than the gap without.", "r²SCAN can choose the wrong magnetic order, or give one to a crystal that really has none."], "caution": "Some of these results are doubtful; see the notes after them.", "values": {"refractive_index_at_long_wavelengths": 2.07, "electronic_permittivity": 4.3, "refractive_index_at_589_nm": 2.14, "abbe_number": 21, "onset_of_direct_absorption_at_1_per_μm_eV": 4.08, "onset_above_band_gap_eV": 0.69, "onset_of_direct_absorption_at_10_per_μm_eV": 4.25, "direct_absorption_at_589_nm_per_μm": 0, "efficiency_of_an_ideal_solar_cell_0.5_μm_thick_by_direct_absorption_percent": 0.0}, "structure": {"cell": {"a": 8.583}, "sites": [["Rb", "8c", 0.25, 0.25, 0.25], ["Cd", "2a", 0, 0, 0], ["Np", "6b", 0, 0.5, 0.5], ["O", "12d", 0.25, 0, 0.5], ["O", "12e", 0.2744, 0, 0]], "relaxed_in": "r²SCAN", "starting_structure": "a calculated one from the Alexandria database"}, "ground_state": {"method": "r²SCAN", "program": "dft", "energy_above_hull_meV_per_atom": 0, "magnetic_order": "antiferromagnetic"}, "notes_on_the_results": {"notes": ["Every transition is moved up by 1.78 eV, which makes the least direct gap 3.50 eV, as in HSE06. The band gap in HSE06 is 3.39 eV, and without phonons nothing is absorbed between the two. The calculated cell, of 40 atoms, is nearly 8 copies of a smaller one, whose bands it folds together, so the least direct gap here may be an indirect gap of that smaller cell.", "The transition across r²SCAN's least direct gap is forbidden or nearly so: its Kane energy 2|p|²/m is under 0.01 eV. The first transition at that point whose mean Kane energy is 1 eV or more lies 0.80 eV higher.", "Direct absorption that is under 1 per μm, but can still matter in a thick piece, begins at the least direct gap of 3.50 eV.", "Up to 11 eV, the mean ε₂, smoothed by 0.1 eV, has peaks of 4.0 at 4.5 eV, 3.5 at 5.2 eV and 4.9 at 8.1 eV.", "The shift exceeds the gap that it corrects, so the strength of the absorption near the edge is uncertain. Where that absorption is strong, the index is uncertain too, even at long wavelengths. In a magnet one shift for all transitions is crude, and those within an ion's own shell, which colour many such crystals, are missing. With Np, spin–orbit coupling could lower the edge by anything from almost nothing to about 1.2 eV, and no value from this spectrum is corrected for that. If p, d or f levels of Np form a band edge, spin–orbit coupling mixes them, which can brighten a weak or forbidden transition, though not one that parity forbids. r²SCAN misplaces the f levels of Np, so the transitions from or to them are unreliable.", "The remaining notes are on the crystal's structure and ground state.", "The ground state's band edges weren't searched for again with spin–orbit coupling, so its gap with that may be too wide."]}, "run_times": {"this_property": ["HSE06 single point with band energies, 2 runs (40 atoms, 3×3×3 k-mesh, bands at 3 k-points, spin-polarised): 6.7 to 7.5 min each on 32 vCPUs (Intel Xeon).", "PBEsol+U single point, 2 runs (40 atoms, 4 k-points, spin-polarised): 10 to 30 s each on 4 vCPUs.", "PBEsol+U search for the lowest filling of the orbitals (40 atoms, 4 k-points, spin-polarised, light settings): 15 s on 4 vCPUs (AMD EPYC).", "r²SCAN single point with independent-particle optics, 2 runs (40 atoms, 54 k-points, spin-polarised): 33 s (1 k-point for the optics, 131 empty bands) and 23 min (202 empty bands, k·p interpolation between the k-points) on 16 vCPUs.", "Together these used 14 vCPU-hours."]}}